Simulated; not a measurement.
{"formula": "Rb2Na12Te7", "space_group": "P-6", "property": "Bader charges", "method": {"name": "r²SCAN+rVV10, with Bader's analysis of the density", "program": "our DFT code", "known_error": "In our tests on over 100 crystals, our DFT code's and VASP's mean charges of an element differed by 0.01 e in the median, and by about 0.3 e at most, in perchlorates, where our DFT code's match a calculation with all the electrons."}, "notes": ["A Bader charge is not an oxidation state: in a salt it's usually smaller, and in an alloy it also counts how the atoms share the space.", "Our own script averages the atoms' charges, and gives any maximum of the density on a bond between two like atoms of a non-metal or metalloid to those atoms.", "The values leave out spin–orbit coupling.", "The remaining notes are on the crystal's structure and ground state.", "The gap in r²SCAN+rVV10 is typically 20 to 30% too narrow, by our tests.", "With spin–orbit coupling a gap in r²SCAN+rVV10 is usually too narrow, so it needn't be nearer the real one than the gap without."], "values": {"mean_charges_e": {"Rb": 0.78, "Na": 0.82, "Te": -1.63}, "mean_basin_volumes_Å3": {"Rb": 31.8, "Na": 10.9, "Te": 65.5}}, "structure": {"cell": {"a": 12.462, "c": 4.855}, "sites": [["Rb", "1a", 0, 0, 0], ["Rb", "1d", "1/3", "2/3", 0.5], ["Na", "3j", 0.096, 0.3921, 0], ["Na", "3j", 0.3891, 0.2136, 0], ["Na", "3k", 0.0541, 0.7687, 0.5], ["Na", "3k", 0.5477, 0.1167, 0.5], ["Te", "1e", "2/3", "1/3", 0], ["Te", "3j", 0.0797, 0.6305, 0], ["Te", "3k", 0.2595, 0.0451, 0.5]], "relaxed_in": "r²SCAN+rVV10", "starting_structure": "a calculated one from the Alexandria database"}, "ground_state": {"method": "r²SCAN+rVV10", "program": "our DFT code", "energy_above_hull_meV_per_atom": 2, "magnetic_order": "none"}, "run_times": {"this_property": ["Our DFT code, r²SCAN+rVV10 single point with Bader charges (21 atoms, 72 k-points): 29 s on 16 vCPUs (Intel Xeon)."]}}